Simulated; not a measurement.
{"formula": "Ba2Ni", "space_group": "P4_2/mnm", "property": "electric field gradients and quadrupole couplings", "method": {"name": "r²SCAN", "program": "our DFT code", "known_error": "In our tests on 74 crystals, 83 quadrupole couplings of various elements lay typically 10% from the measured ones, and within 25% four times in five, though small ones can be far off."}, "notes": ["The gradients are for atoms at rest. Vzz is the tensor's principal value of largest size. A coupling is the size of eQVzz/h, for the isotope's tabulated quadrupole moment Q (Stone, IAEA, INDC(NDS)-0833, 2021).", "The gradient at Ni is less sure than the known error says. In our repeats of gradients over 0.3 × 10²¹ V/m² that passed our other checks, our DFT code's and VASP's sizes differed by over a quarter at 17 of 48 sites of Ni and 12 of 44 of Ir, against 4% of all others."], "caution": "Some of these results are doubtful; see the notes after them.", "values": {"sites": {"Ba": {"Vzz_1e21_V_per_m2": 2.53, "asymmetry": 0.2, "Vzz_axis": "at right angles to c", "isotope": "137Ba", "quadrupole_coupling_size_MHz": 14.4, "highest_NQR_line_MHz": 7.26}, "Ni": {"Vzz_1e21_V_per_m2": -1.06, "asymmetry": 0.55, "isotope": "61Ni", "quadrupole_coupling_size_MHz": 4.16, "highest_NQR_line_MHz": 2.18}}}, "structure": {"cell": {"a": 7.384, "c": 4.567}, "sites": [["Ba", "4f", 0.3004, 0.3004, 0], ["Ni", "2a", 0, 0, 0]], "relaxed_in": "r²SCAN", "starting_structure": "a calculated one from the Open Quantum Materials Database"}, "ground_state": {"method": "r²SCAN", "program": "our DFT code", "energy_above_hull_meV_per_atom": 100, "magnetic_order": "none"}, "notes_on_the_results": {"notes": ["At Ni, a coarser mesh of k-points may change the gradient by up to a quarter, or by 0.04 × 10²¹ V/m² where it is small.", "The remaining notes are on the crystal's structure and ground state.", "Another structure of this formula, one from Alexandria in space group C2/m, lies 70 meV per atom below the crystal."]}, "run_times": {"this_property": ["Our DFT code, r²SCAN single point with electric field gradients (6 atoms, 1,536 k-points): 21 s on 16 vCPUs (Intel Xeon).", "Our DFT code, r²SCAN single point with electric field gradients (6 atoms, 720 k-points): 43 s on 4 vCPUs (Intel Xeon).", "Together these used 8.5 vCPU-minutes."]}}